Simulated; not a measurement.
{"formula": "Hg", "space_group": "P6/mmm", "property": "surface energy and work function", "of": {"face": "(0 0 0 1)", "terminations": ["Hg, with 2 Hg at 1.58 Å beneath it as cut", "2 Hg, with Hg at 1.59 Å beneath it as cut"]}, "method": {"name": "r²SCAN on a slab", "program": "dft", "known_error": "In our r²SCAN tests, work functions were 0.2 eV too low on average and up to 0.7 (37 faces of 16 crystals), and five elements' mean surface energies within 21% of measurement; compounds' are untested."}, "notes": ["The surface stress is rough: in our test on one face of a metal, it went from 0.8 to 1.9 N/m with the mesh and the thickness.", "The cut breaks 35.1 Hg–Hg (3.17 to 3.52 Å) bonds per nm², for the two new faces together.", "The slab's two sides differ, so its energy and stress are their means, and any pair of numbers is in the order of the terminations.", "The slab is bare and stoichiometric. A learned potential (PET-OMat) chose its cut and starting positions, from which r²SCAN relaxed it, with its middle held. A reconstruction may have been missed, and no other thickness was tried.", "The values leave out spin–orbit coupling."], "caution": "Some of these results are doubtful; see the notes after them.", "values": {"mean_surface_energy_J_per_m2": 0.23, "work_function_eV": [4.31, 4.09], "mean_tensile_surface_stress_averaged_over_directions_N_per_m": 0.1, "outer_atoms_move_out_from_slab_middle_A": [{"Hg": 0.0}, {"Hg": -0.09}]}, "measured": ["Measured on Hg (solid, R-3m): work function 4.43 eV (polycrystal, 173 K).", "Measured on Hg (solid, R-3m): work function 4.49 eV.", "Measured on Hg (solid, R-3m): work function 4.49 eV (83 to 234 K, photoelectric threshold).", "Measured on Hg (solid, R-3m): work function 4.46 eV (polycrystal, 173 K, photoemission)."], "structure": {"cell": {"a": 5.439, "c": 3.169}, "sites": [["Hg", "1a", 0, 0, 0], ["Hg", "2d", "1/3", "2/3", 0.5]], "relaxed_in": "r²SCAN", "starting_structure": "a calculated one from the Materials Project", "slab": {"atoms": 15, "thickness_A": 15.8, "surface_cell": {"a": 5.44, "b": 5.44, "gamma": 120.0}}}, "ground_state": {"method": "r²SCAN", "program": "dft", "energy_above_hull_meV_per_atom": 0, "magnetic_order": "none"}, "notes_on_the_results": {"notes": ["The atoms of so soft a crystal can stay where the learned potential left them, with forces under the limit, so the outer atoms' moves are unsure.", "Another cut of this face gives 0.23 J/m²."]}, "run_times": {"this_property": ["The learned potential PET-OMat, first guess at the structure, which DFT may not use (3 atoms): 9 s on 4 vCPUs (AMD EPYC).", "The learned potential PET-OMat, screening and relaxations of candidate slabs, 3 runs (at most 112 atoms): from 51 s (1 face) to 3.6 min (11 faces) on 16 vCPUs (AMD EPYC), summing to 5.4 min.", "r²SCAN relaxation in a fixed cell, 5 runs (cell with vacuum): from 11 s (9 atoms, 84 k-points, 4 steps) to 98 s (30 atoms, 30 k-points, 7 steps) on 16 vCPUs (AMD EPYC), summing to 3.2 min.", "r²SCAN single point, 3 runs: from 13 s (6 atoms, 1,260 k-points) to 81 s (30 atoms, 63 k-points, cell with vacuum) on 16 vCPUs (AMD EPYC), summing to 2.4 min.", "r²SCAN single point, 6 runs: from 9 s (3 atoms, 2,100 k-points) to 50 s (3 atoms, 2,646 k-points) on 4 vCPUs (AMD EPYC), summing to 3.0 min.", "Together these used 3.1 vCPU-hours.", "These runs were for 5 cuts of its faces together."]}}